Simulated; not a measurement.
{"formula": "SbP2", "space_group": "C2/m", "property": "Mössbauer parameters", "of": {"nucleus": "121Sb"}, "method": {"name": "r²SCAN+rVV10", "program": "dft", "known_error": "In our tests its isomer shifts missed 16 measured ones by 0.5 mm/s on average, and its quadrupole couplings missed 83 measured ones of various elements, three of them Sb's, by 10% in the median."}, "notes": ["The parameters are for atoms at rest. Velocities are for the γ ray of 37.13 keV. The coupling is eQVzz, for the ground level's tabulated quadrupole moment Q of −543 mb (Stone, IAEA, INDC(NDS)-0833, 2021).", "The isomer shift is against InSb, from the density at the nucleus by a straight line that is fitted to the measured shifts of 16 sites. In our tests that line put InSb itself at +0.47 mm/s, and not at zero. How well it ranks similar crystals hasn't been tested.", "Spin–orbit coupling is left out, which can move the gradients at and beside Sb. In our tests it moved some heavy elements' by next to nothing, and Bi's in Bi₂Se₃ by over half."], "values": {"sites": {"Sb": {"isomer_shift_mm_per_s": -2.78, "quadrupole_coupling_mm_per_s": 6.47, "Vzz_1e21_V_per_m2": -14.8, "asymmetry": 0.34, "Vzz_axis": "at 67° to its shortest bond (to P)"}}}, "structure": {"cell": {"a": 12.414, "b": 3.701, "c": 6.295, "beta": 96.73}, "sites": [["Sb", "4i", -0.0005, 0, 0.2571], ["P", "4i", 0.307, 0, 0.5197], ["P", "4i", 0.3559, 0, 0.1947]], "relaxed_in": "r²SCAN+rVV10", "starting_structure": "a calculated one from the Alexandria database"}, "ground_state": {"method": "r²SCAN+rVV10", "program": "dft", "energy_above_hull_meV_per_atom": 101, "magnetic_order": "none"}, "notes_on_the_results": {"notes": ["By Löwdin's projections, Sb's valence shell holds 1.76 s and 2.98 p electrons, of which the p orbital along the axis of Vzz holds 1.13 electrons, and the two across it 0.92 each on average. These counts move charge from anions to cations, so they compare only between sites with like neighbours, and to about 0.03 electron. In our tests such counts followed large changes of a gradient, but not always those of about 10%. In a few test crystals an s electron was worth about −19 mm/s of shift, and a p electron +1.", "The remaining notes are on the crystal's structure and ground state.", "Another structure of this formula, one from Alexandria in space group C2/m too but with its atoms arranged differently, lies 48 meV per atom below the crystal."]}, "run_times": {"this_property": ["r²SCAN+rVV10 single point with electric field gradients, 2 runs (6 atoms): 7 s (1,250 k-points) and 19 s (3,000 k-points) on 16 vCPUs.", "r²SCAN+rVV10 single point (6 atoms, 640 k-points): 5 s on 16 vCPUs (Intel Xeon).", "Together these used 8.3 vCPU-minutes."]}}